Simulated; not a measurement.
{"formula": "CH3Cl", "space_group": "Cmc2_1", "property": "band gap under pressure", "method": {"name": "r²SCAN+rVV10, from cells of slightly less and more volume with the shape and atoms relaxed, at 0 K", "program": "dft", "known_error": "In our tests of r²SCAN on nine mostly stiff crystals without moments, the gap's dE/d ln V was on average 1.0 eV from the measured one and its dE/dP 7 meV per GPa, though a soft crystal's error per GPa can be many times that."}, "notes": ["Its molecules, chains or layers are only weakly bound to one another, so the modulus, and any slope per GPa, is rough.", "The remaining notes are on the crystal's structure and ground state.", "In a crystal of molecules, the gap in r²SCAN+rVV10 was typically 35 to 45% narrower than by G₀W₀ in our tests."], "caution": "Some of these results are doubtful; see the notes after them.", "values": {"gap_slope_with_pressure_meV_per_GPa": 37.8, "gap_slope_with_log_volume_eV": -0.39, "least_direct_gap_slope_with_log_volume_eV": -0.75, "hydrostatic_bulk_modulus_GPa": 10.3}, "structure": {"cell": {"a": 6.201, "b": 4.93, "c": 7.328}, "sites": [["C", "4a", 0, 0.1194, 0], ["H", "4a", 0, 0.0782, 0.4346], ["H", "8b", 0.1448, 0.1479, 0.0813], ["Cl", "4a", 0, 0.373, 0.8238]], "relaxed_in": "r²SCAN+rVV10", "starting_structure": "a calculated one from the Materials Project"}, "ground_state": {"method": "r²SCAN+rVV10", "program": "dft", "energy_above_hull_meV_per_atom": 65, "band_gap_eV": 6.04, "magnetic_order": "none"}, "notes_on_the_results": {"notes": ["With 2% less and more volume (steps of 0.02 in ln V), and the shape and atoms relaxed, the pressure changes by +0.22 and −0.19 GPa, which is a bulk modulus of 10.3 GPa. Each 1% of volume changes a by 0.37%, b by 0.33% and c by 0.30%.", "The r²SCAN+rVV10 gap changes by +8 meV when squeezed and by −8 meV when stretched, so dE/d ln V is −0.39 eV and dE/dP is 37.8 meV per GPa.", "The least direct gap changes by +15 meV when squeezed and by −15 meV when stretched, so its dE/d ln V is −0.75 eV and its dE/dP is 72.5 meV per GPa.", "A slope of under 1 eV in the volume is within the method's error, so even its sign is unsure."]}, "run_times": {"this_property": ["r²SCAN+rVV10 relaxation in a fixed cell, 8 runs (10 atoms, 400 k-points): from 6 s (1 step) to 13 s (4 steps) on 16 vCPUs (Intel Xeon), summing to 75 s.", "r²SCAN+rVV10 single point with band energies, 3 runs (10 atoms, 96 k-points): from 11 s (bands at 40 k-points) to 12 s (bands at 60 k-points) on 4 vCPUs (Intel Xeon), summing to 35 s.", "Together these used 22 vCPU-minutes."]}}